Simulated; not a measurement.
{"formula": "Ta3Cr3C", "space_group": "Fd-3m", "property": "optical response and colour of a metal", "method": {"name": "r²SCAN", "program": "dft", "known_error": "In our tests on 21 metals, its reflectance near 633 nm missed the measured one by 4 percentage points in the median, but by 19 to 28 in copper, TiN and AuAl₂, and in an earlier test by 38 in VN."}, "notes": ["The spectrum is that of independent particles, without local fields or spin–orbit coupling. The free electrons' damping isn't calculated, but taken as 0.1 eV. The transitions between bands are smeared by 0.1 eV, and their lifetimes, which would smooth peaks and dips, are left out.", "A reflectance is a flat surface's at normal incidence, and the colour is that of its mirror reflection in daylight. They and ε are means over polarisations. The film is free-standing and has that mean ε, and the sunlight is AM1.5G. The sphere is far smaller than the wavelength, and a value for a range is a mean over photon energy.", "The remaining notes are on the crystal's structure and ground state.", "r²SCAN puts the magnetic metals Cr, Fe and Co too low in energy beside many of their compounds, so one that has been made can seem unstable, most of all where that element is among its competing phases."], "caution": "Some of these results are doubtful; see the notes after them.", "values": {"unscreened_plasma_energy_of_free_electrons_eV": null, "lowest_plasmon_eV": null, "interband_onset_eV": null, "reflectance_percent": {"450 nm": 58, "550 nm": 60, "633 nm": 61, "650 nm": 60}, "permittivity_at_633_nm": {"ε1": 5.1, "ε2": 36}, "interband_ε2": {"0.5 eV": 72, "0.75 eV": 89, "1 eV": 53, "1.25 eV": 38, "1.5 eV": 31, "2 eV": 35, "3 eV": 19, "5 eV": 12}, "colour_CIELAB": {"L*": 82, "a*": -1, "b*": 2, "C*": 2}, "sunlight_absorbed_by_an_opaque_piece_percent": 39, "daylight_through_a_10_nm_film_percent": 13, "absorption_of_a_small_sphere_in_water_um2_per_um3": {"400 to 700 nm": 10, "700 to 1350 nm": 3.2}, "mean_interband_ε2_from_800_to_2500_nm": 58}, "structure": {"origin_choice": 2, "cell": {"a": 11.453}, "sites": [["Ta", "48f", 0.4326, 0.125, 0.125], ["Cr", "16c", 0, 0, 0], ["Cr", "32e", 0.2038, 0.2038, 0.2038], ["C", "16d", 0.5, 0.5, 0.5]], "relaxed_in": "r²SCAN", "starting_structure": "a guess, made by putting other elements into a known structure and scaling its cell"}, "ground_state": {"method": "r²SCAN", "program": "dft", "energy_above_hull_meV_per_atom": 92, "magnetic_order": "none"}, "notes_on_the_results": {"notes": ["In this method it is a semimetal, whose few free carriers depend on how the Fermi level is smeared. Their plasma energy comes out about 1.1 eV, which is too rough to count as a value, and the plasmon gets none either.", "Up to 8 eV, the mean ε₂ of the transitions between bands has local peaks of 92 at 0.7 eV and 41 at 1.7 eV. It is already over 1 at 0.3 eV, the lowest energy that is looked at, so no onset is given.", "The absorption of a small sphere of it in water has no strong, clear peak between 0.5 and 5 eV, but rises to 46 μm² per μm³ by 5 eV. The sphere's plasmon needs ε₁ near −3.5 and a small ε₂."]}, "run_times": {"this_property": ["r²SCAN single point with independent-particle optics (28 atoms, 6×6×6 k-mesh, 408 bands, k·p interpolation between the k-points): 3.5 min on 4 vCPUs (AMD EPYC)."]}}